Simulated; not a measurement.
{"formula": "V4CAs2", "space_group": "Pbam", "property": "magnetic ground state among collinear orders", "method": {"name": "r²SCAN", "program": "dft", "known_error": "On metals of V to Ni other than oxides and halides in our tests, it told rightly whether a magnet has a net moment or is an antiferromagnet in 82 of 96, made strong magnets' net moments 14% too large on average, and gave moments to 13 of 22 that have no magnetic order. Its competing phases and elements may have used any of our builds. Put on one zero, their energies agreed within 0.13 meV per atom in nine of ten, but about one magnetic run in fifty ended in another state."}, "notes": ["The moments are spins alone, and a site's is that within a sphere whose radius is about 0.4 of its atom's shortest bond.", "A label such as V2 counts that element's sites, in the structure's order.", "Plain r²SCAN's moments in the antiferromagnetic metals that we tested were about right where the measured ones are large, but 1 to 2 μB too high where those are about 2 μB or less. Plain r²SCAN also gives moments, small or large, to many metals that have no magnetic order."], "caution": "Some of these results are doubtful; see the notes after them.", "values": {"magnetic_order": "antiferromagnetic", "kind_of_order_is_decided_in_this_method": true, "net_moment_μB_per_formula_unit": 0.0, "site_moments_μB": {"V2": [0.65, -0.65]}, "list_of_orders": [{"order": "the ground state's order (spins opposed in all of the V2–V2 pairs at 3.13 Å)", "energy_meV_per_magnetic_atom": -9.3}, {"order": "spins opposed in all of the V1–V2 pairs at 2.77 Å and none of the V2–V2 pairs at 3.13 Å", "energy_meV_per_magnetic_atom": 0}, {"order": "no moments", "energy_meV_per_magnetic_atom": 6.7}]}, "structure": {"cell": {"a": 6.274, "b": 9.262, "c": 3.145}, "sites": [["V", "4g", 0.1308, 0.195, 0], ["V", "4h", 0.1854, 0.928, 0.5], ["C", "2a", 0, 0, 0], ["As", "4h", 0.0699, 0.6499, 0.5]], "relaxed_in": "r²SCAN", "starting_structure": "a calculated one from the Alexandria database"}, "ground_state": {"method": "r²SCAN", "program": "dft", "energy_above_hull_meV_per_atom": 44}, "notes_on_the_results": {"notes": ["By their coarse meshes of k-points, the list's energies can be several meV off.", "Spins are parallel out to 2.68 Å, and opposed in all of the V2–V2 pairs at 3.14 Å and in all at 4.13 Å.", "This is the lowest state found from 49 collinear starts. The list's distances and energies, per magnetic atom, are from rougher runs with fewer k-points, on the structure relaxed from parallel spins. With the two compared states relaxed and with the full k-points, this state lies 10.3 meV per magnetic atom below the state that parallel spins led to. Some spins of a parallel start turned over by themselves, so there is no relaxed parallel state to compare with. The atoms that count as magnetic here are half of the V."]}}